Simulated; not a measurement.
{"formula": "Ti5RhSb2", "space_group": "I4/mcm", "property": "Bader charges", "method": {"name": "r²SCAN, with Bader's analysis of the density", "program": "our DFT code", "known_error": "In our tests on over 100 crystals, our DFT code's and VASP's mean charges of an element differed by 0.01 e in the median, and by about 0.3 e at most, in perchlorates, where our DFT code's match a calculation with all the electrons."}, "notes": ["Sites are numbered by element in the order of the structure's list, and are given only where an element's atoms differ by 0.05 e or more.", "A Bader charge is not an oxidation state: in a salt it's usually smaller, and in an alloy it also counts how the atoms share the space.", "Our own script averages the atoms' charges, and gives any maximum of the density on a bond between two like atoms of a non-metal or metalloid to those atoms.", "Electrons between the atoms, as in an electride, count as an atom's unless the density has a maximum there.", "The values leave out spin–orbit coupling."], "caution": "The crystal's structure or ground state is in some doubt; see the notes after the results.", "values": {"mean_charges_e": {"Ti": 1.08, "Rh": -1.9, "Sb": -1.75}, "charges_of_unlike_sites_e": {"Ti1": 0.8, "Ti2": 1.15}, "mean_basin_volumes_Å3": {"Ti": 12.4, "Rh": 22.3, "Sb": 29.4}}, "structure": {"cell": {"a": 10.449, "c": 5.241}, "sites": [["Ti", "4b", 0, 0.5, 0.25], ["Ti", "16k", 0.0731, 0.2104, 0], ["Rh", "4a", 0, 0, 0.25], ["Sb", "8h", 0.1632, 0.6632, 0]], "relaxed_in": "r²SCAN", "starting_structure": "a calculated one from the Materials Project"}, "ground_state": {"method": "r²SCAN", "program": "our DFT code", "energy_above_hull_meV_per_atom": 46, "magnetic_order": "antiferromagnetic"}, "notes_on_the_results": {"notes": ["The remaining notes are on the crystal's structure and ground state.", "DFT often gives a metal weak moments that the real one lacks, so this one's may not be real."]}, "run_times": {"this_property": ["Our DFT code, r²SCAN single point with Bader charges (32 atoms, 160 k-points, spin-polarised): 86 s on 16 vCPUs (AMD EPYC)."]}}